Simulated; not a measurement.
{"formula": "TlPu2O6", "space_group": "P312", "property": "magnetic ground state among collinear orders", "method": {"name": "r²SCAN+U (U = 1 eV on Pu)", "program": "dft", "known_error": "Our tests don't give its error for the magnetic order of a compound of Np or Pu, and it can choose the wrong order, or give one to a crystal that really has none."}, "notes": ["The moments are spins alone, and a site's is that within a sphere whose radius is about 0.4 of its atom's shortest bond.", "A label such as Pu1 counts that element's sites, in the structure's order.", "The values with spin–orbit coupling rest on a further run, with no atom moved and the spins started along c. All the others leave it out. A small change in an actinide's spin doesn't show that the coupling matters little.", "The moments on plutonium are the spins alone, without the orbital moment, which opposes the spin and is usually as large or larger. The real moments on plutonium, and their order, may be quite different, or they may vanish.", "With spin–orbit coupling a gap in r²SCAN+U is usually too narrow, so it needn't be nearer the real one than the gap without.", "With a U, an order of the f orbitals can distort a crystal far more than it really does."], "caution": "Some of these results are doubtful; see the notes after them.", "values": {"magnetic_order": "antiferromagnetic", "kind_of_order_is_decided_in_this_method": true, "net_moment_μB_per_formula_unit": 0.0, "site_moments_μB": {"Pu1": [2.93, -2.93], "Pu2": [3.48, -3.48], "O": [0.07, -0.07]}, "with_spin_orbit": {"sizes_of_spin_moments_μB": {"Pu": {"from": 2.73, "to": 3.31}}}, "without_it_on_the_same_k_points": {"sizes_of_spin_moments_μB": {"Pu": {"from": 2.93, "to": 3.48}}}, "list_of_orders": [{"order": "the ground state's order (spins opposed in none of the Pu1–Pu2 pairs at 3.38 Å, all of the Pu1–Pu1 pairs at 4.49 Å and none of the Pu1–Pu2 pairs at 6.75 Å)", "energy_meV_per_magnetic_atom": -3.0}, {"order": "parallel spins", "energy_meV_per_magnetic_atom": 0}, {"order": "spins opposed in 1/3 of the Pu1–Pu2 pairs at 3.38 Å, all of the Pu1–Pu1 pairs at 4.49 Å and 2/3 of the Pu1–Pu2 pairs at 6.75 Å", "energy_meV_per_magnetic_atom": 14.2}, {"order": "spins opposed in all of the Pu1–Pu2 pairs at 3.38 Å, all of the Pu1–Pu1 pairs at 4.49 Å and all of the Pu1–Pu2 pairs at 6.75 Å", "energy_meV_per_magnetic_atom": 54}]}, "structure": {"cell": {"a": 5.849, "c": 4.488}, "sites": [["Tl", "1a", 0, 0, 0], ["Pu", "1d", "1/3", "2/3", 0.5], ["Pu", "1f", "2/3", "1/3", 0.5], ["O", "6l", 0.0092, 0.349, 0.2668]], "relaxed_in": "r²SCAN+U (U = 1 eV on Pu)", "starting_structure": "a calculated one from the Open Quantum Materials Database"}, "ground_state": {"method": "r²SCAN+U", "program": "dft", "energy_above_hull_meV_per_atom": 247}, "notes_on_the_results": {"notes": ["By their coarse meshes of k-points, the list's energies can be several meV off.", "The crystal's structure is within 0.1 Å of space group P-31m.", "The crystal's relaxation began in space group P-31m with 9 atoms in the primitive cell, and didn't keep that symmetry.", "Spins are parallel out to 3.38 Å, and opposed in all of the Pu1–Pu1 pairs at 4.49 Å and in all of the Pu2–Pu2 pairs at 4.49 Å. The spins form alternating (001) layers, 4.5 Å apart.", "This is the lowest state found from nine collinear starts. The list's distances and energies, per Pu, are from rougher runs with fewer k-points, on the structure relaxed from parallel spins. With the two compared states relaxed and with the full k-points, this state lies 3.0 meV per Pu below parallel spins. The list leaves out further states, from +14.3 up.", "The electrons with a U may settle in several states, and this is the lowest that a search found in this cell. The orbitals with a U have less symmetry than the starting structure, and the atoms were free to follow. A run that starts from free atoms' orbitals, with high parallel spins, ends instead in a metal. Before DFT's relaxation, which may have begun from a structure that a learned potential had relaxed, that lies 34 meV per atom above the lowest state that a search of the orbitals finds."]}}